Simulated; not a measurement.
{"formula": "LiPuO4", "space_group": "P2_1/c", "property": "magnetic ground state among collinear orders", "method": {"name": "r²SCAN", "program": "dft", "known_error": "On compounds of Ce, Yb and the actinides in our tests, it told rightly whether a magnet has a net moment or is an antiferromagnet in 29 of 41, and gave moments to 30 of 43 that have no magnetic order."}, "notes": ["The moments are spins alone, and a site's is that within a sphere whose radius is about 0.4 of its atom's shortest bond.", "A label such as O1 counts that element's sites, in the structure's order.", "The values with spin–orbit coupling rest on a further run, with no atom moved and the spins started along c. All the others leave it out. A small change in an actinide's spin doesn't show that the coupling matters little.", "A partly filled 5f shell has several states in r²SCAN, and a calculation can end in one that is up to 0.1 eV per atom above the lowest, with another gap and another ranking of the magnetic orders.", "The moments on plutonium are the spins alone, without the orbital moment, which opposes the spin and is usually as large or larger. The real moments on plutonium, and their order, may be quite different, or they may vanish.", "r²SCAN puts the filled 5f levels of plutonium too high and the empty ones too low, so the real gap may be much wider than r²SCAN's, as it was by 1.5 to 2 eV in our tests of three dioxides.", "With spin–orbit coupling a gap in r²SCAN is usually too narrow, so it needn't be nearer the real one than the gap without."], "caution": "Some of these results are doubtful; see the notes after them.", "values": {"magnetic_order": "antiferromagnetic", "kind_of_order_is_decided_in_this_method": true, "net_moment_μB_per_formula_unit": 0.0, "site_moments_μB": {"Pu": [0.96, -0.96], "O1": [0.04, -0.04], "O2": [0.04, -0.04]}, "with_spin_orbit": {"sizes_of_spin_moments_μB": {"Pu": 0.89}}, "without_it_on_the_same_k_points": {"sizes_of_spin_moments_μB": {"Pu": 0.96}}, "list_of_orders": [{"order": "spins opposed in all of the Pu–Pu pairs at 3.93 Å, none at 5.69 Å and all at 5.73 Å", "energy_meV_per_magnetic_atom": -4.9}, {"order": "the ground state's order (spins opposed in all of the Pu–Pu pairs at 3.93 Å, all at 5.69 Å and none at 5.73 Å)", "energy_meV_per_magnetic_atom": -4.8}, {"order": "spins opposed in half of the Pu–Pu pairs at 3.93 Å, half at 5.69 Å and none at 5.73 Å", "energy_meV_per_magnetic_atom": -2.7}, {"order": "spins opposed in half of the Pu–Pu pairs at 3.93 Å, half at 5.69 Å and all at 5.73 Å", "energy_meV_per_magnetic_atom": -2.6}, {"order": "parallel spins", "energy_meV_per_magnetic_atom": 0}]}, "structure": {"cell": {"a": 5.732, "b": 5.118, "c": 5.969, "beta": 117.72}, "sites": [["Li", "2a", 0, 0, 0], ["Pu", "2d", 0.5, 0, 0.5], ["O", "4e", 0.1907, 0.174, 0.3813], ["O", "4e", 0.3468, 0.6866, 0.6804]], "relaxed_in": "r²SCAN", "starting_structure": "a calculated one from the Alexandria database"}, "ground_state": {"method": "r²SCAN", "program": "dft", "energy_above_hull_meV_per_atom": 21}, "notes_on_the_results": {"notes": ["By their coarse meshes of k-points, the list's energies can be several meV off.", "Spins are opposed in all of the Pu–Pu pairs at 3.93 Å and in none at 5.12 Å. The spins form alternating (001) layers, 2.6 Å apart.", "This is the lowest state found from 11 collinear starts. The list's distances and energies, per Pu, are from rougher runs with fewer k-points, on the structure relaxed from parallel spins. With the full k-points, and relaxed only where that promised a gain, this state lies 4.8 meV per Pu below parallel spins. Relaxing this order promised next to no gain, so its structure is the one to which the parallel start relaxed. The order that is lowest in the list has no final run to set against this one, so the pattern of the opposed spins is in doubt. The list leaves out further states, from −0.2 up."]}}